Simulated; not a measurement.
{"property": "how strain changes a hop's barrier", "host": "monoclinic ZrO2", "formula": "ZrO2", "defect": "Hf on a site of Zr paired with a vacancy of Zr", "symbol": "Hf_Zr–v_Zr", "method": "Plane-wave PAW DFT, in a supercell of 144 sites with one k-point away from Γ, Gaussian smearing of 0.01 eV and no symmetry, at 0 K and without vibrations, dispersion or spin–orbit coupling. The starts are the lowest form and the highest saddle of the lowest path for long-range travel that a search with elastic bands had found in r²SCAN, without strain and with an older build. That path keeps the vacancy within 5.2 Å of the guest. r²SCAN relaxed the atoms to 0.005 eV/Å without strain, and to 0.01 at each strain of the series. The saddle, to twice those forces, came from a minimum-mode search that tested its curvature and order once but not its ends, and was mostly followed by relaxations across that mode and our own Newton steps along it. HSE06 and PBEsol each moved the atoms again, without strain. Each method has its own lattice and elastic constants, and its cutoff's middle is 570 eV in r²SCAN, 510 eV in HSE06 and 510 eV in PBEsol. Each relaxed cell was searched for lower electronic states. A strained one starts from the unstrained structure and magnetic order, so another form may come lower under strain. Dipoles come from the stress less the perfect supercell's, averaged over the defect's own symmetry. Charged formation energies have Kumagai and Oba's correction, with r²SCAN's static permittivity and its slope in the strain. Their dipoles take the band edge's own slope, in place of the program's estimated offset. A barrier is a plain difference of energies.", "known_error": "This kind missed its check against measurements. The main methods missed five measured migration volumes, all small, by 93% of their mean size on average. Only one was in a host with a gap, germanium, where r²SCAN has the right sign but over twice the size. No saddle's anisotropy was checked. A migration volume can depend on the supercell's size, mostly in oxides and Ge. In r²SCAN a larger supercell changed 13 of 77 migration volumes by over 10% and 0.5 Å³, with a median of 19% among those. Ten of them were among the 32 in oxides, and two among the five in Ge.", "definitions": "Strain and stress are positive in tension. The conventional cell's a lies along x and its b in the plane of x and y, and tensors are listed as xx, yy, zz, yz, xz and xy. The elastic dipole is minus the formation energy's slope in the strain, with the atoms' chemical potentials fixed. The relaxation volume is that energy's slope in the pressure, where 1 Å³ is 6.24 meV/GPa. It's the crystal's change of volume at a fixed number of sites. An atom's listed neighbours are only its nearest, and may leave out bonds that are over about a tenth longer. So these volumes and the series leave out the new site that a vacancy's atom may take elsewhere, which its formation volume and enthalpy would include. A charged defect's values depend on where its electrons go, and have the Fermi level tied to the valence band's top unless they name the conduction band. Where a strain splits either edge, dipoles and slopes take its mean. The barrier is the saddle's energy over the lowest form's, which needn't lie beside it, and leaves out the defect's formation. The migration dipole is the saddle's less the mean over the lowest form's orientations, and a positive migration volume means that pressure raises the barrier. Under biaxial strain the crystal is a film on the named plane with a free face, and under uniaxial stress a bar along the named direction with free sides, both by linear elasticity.", "notes": ["Another saddle on the path lay within 0.15 eV of this one, and could become the highest under strain.", "Another form lay within 0.15 eV of the lowest, and could fall below it under strain.", "Another path's top lay within 0.15 eV of this saddle, and could come lower under strain.", "This charge needn't be the stable one at a given Fermi level.", "Without strain, one such path runs only along one line, or any equivalent one, and the search found none as low that spreads further.", "In r²SCAN the correction for the charge's images gives +3 Å³ of the relaxation volume of the lowest form, which is less sure for that.", "In r²SCAN the correction for the charge's images gives +3 Å³ of the relaxation volume of the saddle, which is less sure for that."], "host_crystal": {"space_group": "P2_1/c", "a_b_c_Å": {"r²SCAN": [5.153, 5.225, 5.33], "HSE06": [5.15, 5.197, 5.323], "PBEsol": [5.128, 5.211, 5.296]}, "β_in_r²SCAN_degrees": 99.4, "volume_per_atom_Å3": {"r²SCAN": 11.8, "HSE06": 11.71, "PBEsol": 11.63}, "bulk_modulus_GPa": {"r²SCAN": 176, "HSE06": 203, "PBEsol": 170}, "elastic_constants_in_r²SCAN_GPa": {"C11": 320, "C12": 175, "C13": 88, "C15": 48, "C22": 399, "C23": 166, "C25": -6, "C33": 248, "C35": 9, "C44": 86, "C46": -10, "C55": 89, "C66": 130}, "band_gap_eV": {"r²SCAN": 4.15, "HSE06": 5.3, "PBEsol": 3.59}, "gap_under_pressure_meV_per_GPa": {"r²SCAN": 0.8, "HSE06": -3.6, "PBEsol": 6.0}}, "lowest_form": {"charge": -4, "net_spin_μB": 0, "structure_in_r²SCAN": {"point_group_within_0.1_Å": "1", "in_words": "One Hf has 7 O at 2.05 to 2.24 Å, and lies on a site of Zr, which in the perfect crystal has 7 neighbours at a mean 2.16 Å. A site of Zr, which in the perfect crystal has 7 neighbours at a mean 2.16 Å, is empty, with 2 O at 2.16 to 2.20 Å and 5 O at 2.36 to 2.50 Å from its middle. The host's other largest moves are O by 0.31 Å.", "nearest_atoms_Å": ["Hf 0.00 2.62 0.00", "O 1.76 1.60 0.26", "O 1.18 4.16 -0.70", "O -0.65 1.16 -1.40", "O -1.58 3.73 0.97", "O 0.75 3.28 1.92", "O 1.17 -0.94 -0.70", "O -1.03 1.09 1.20", "O 1.88 -3.73 0.29", "O -1.14 3.65 -1.63", "O -0.74 -4.22 -1.57", "O 0.69 -2.00 2.22", "O -1.23 -4.32 1.28", "O -1.78 -1.36 1.14", "O -1.30 -1.45 -1.78"]}, "Bader_charges_and_volumes_in_r²SCAN": "Hf +2.71 e and 9.8 Å³; the perfect host's O -1.34 e and 12.7 Å³; the perfect host's Zr +2.69 e and 10.0 Å³", "elastic_dipole_eV": {"r²SCAN": [20.1, 6.6, 1.4, 0.8, -1.2, 0.1], "HSE06": [20.8, 9.2, -1.5, 0.8, -1.1, 0.3], "PBEsol": [21.0, 5.5, 4.6, 0.7, -1.5, 0.2]}, "relaxation_volume_Å3": {"r²SCAN": 9.0, "HSE06": 7.2, "PBEsol": 11.6}, "relaxation_volume_with_the_Fermi_level_at_the_conduction_band_Å3": {"r²SCAN": 8.5, "HSE06": 9.4, "PBEsol": 7.8}}, "saddle": {"charge": -4, "net_spin_μB": 0, "structure_in_r²SCAN": {"point_group_within_0.1_Å": "1", "in_words": "One Hf has 7 O at 2.05 to 2.22 Å, and lies on a site of Zr, which in the perfect crystal has 7 neighbours at a mean 2.16 Å. One O has 1 Zr at 1.88 Å and 1 Zr at 2.04 Å, and lies 0.71 Å from a site of O, which in the perfect crystal has 3 neighbours at a mean 2.09 Å. One Zr lies between the sites, with 3 O at 1.88 to 1.99 Å. A site of Zr, which in the perfect crystal has 7 neighbours at a mean 2.16 Å, is empty, with 3 O at 2.10 to 2.20 Å and 4 O at 2.41 to 2.51 Å from its middle. A site of Zr, which in the perfect crystal has 7 neighbours at a mean 2.16 Å, is empty, with 1 O at 2.02 Å, 5 O at 2.20 to 2.39 Å and 1 O at 2.73 Å from its middle. The host's other largest moves are O by 0.52 Å and O by 0.31 Å.", "nearest_atoms_Å": ["Hf -2.33 1.39 1.59", "O -0.05 -0.85 -1.44", "Zr 0.56 -0.14 0.19", "O 2.50 -0.23 0.23", "O -0.53 0.44 1.76", "O -1.07 -2.19 0.73", "Zr -1.83 -1.80 -1.16", "O -1.14 2.93 0.94", "O -3.85 2.49 2.57", "O -0.79 1.80 -1.60", "O -2.87 -0.11 0.13", "O -1.53 1.98 3.51", "O 1.73 2.27 0.13", "O -3.42 2.39 -0.04", "O -3.32 -0.20 2.78", "O 1.43 -2.85 2.67", "O 1.86 -2.90 -0.15", "O 1.85 -0.12 2.87", "O 2.32 2.57 -2.73", "O 2.89 -0.37 -2.61"]}, "Bader_charges_and_volumes_in_r²SCAN": "Hf +2.69 e and 9.7 Å³; O -1.23 e and 13.8 Å³; Zr +2.56 e and 12.4 Å³", "elastic_dipole_eV": {"r²SCAN": [18.8, 2.9, -5.2, 8.7, 2.5, -5.5], "HSE06": [22.6, 7.4, -6.3, 8.2, 2.3, -5.8], "PBEsol": [18.6, 0.8, -1.5, 8.8, 2.1, -4.9]}, "relaxation_volume_Å3": {"r²SCAN": 4.1, "HSE06": 5.2, "PBEsol": 6.2}, "relaxation_volume_with_the_Fermi_level_at_the_conduction_band_Å3": {"r²SCAN": 3.6, "HSE06": 7.5, "PBEsol": 2.4}}, "hop": {"largest_moves_between_its_ends": "Zr by (0.2, -2.0, 1.3) Å", "barrier_eV": {"r²SCAN": 2.85, "HSE06": 2.97, "PBEsol": 2.73}, "migration_dipole_eV": {"r²SCAN": [-1.2, -3.6, -6.5, 8.7, 3.7, -5.5], "HSE06": [1.9, -1.7, -4.7, 8.2, 3.5, -5.8], "PBEsol": [-2.3, -4.6, -6.1, 8.8, 3.7, -4.9]}, "migration_volume_Å3": {"r²SCAN": -4.8, "HSE06": -1.9, "PBEsol": -5.3}, "slopes_of_the_barrier": {"meV_per_%_of_biaxial_strain": {"(0 0 1)": {"r²SCAN": -4, "HSE06": -32, "PBEsol": 23}}, "meV_per_%_of_strain_under_uniaxial_stress": {"[1 0 0]": {"r²SCAN": 14, "HSE06": -14, "PBEsol": 21}}}, "classical_rates_with_an_assumed_prefactor_of_1e13_per_s": {"at_400_°C": {"log10_of_hops_per_s": {"r²SCAN": -8.3, "HSE06": -9.2, "PBEsol": -7.4}, "factor_at_1_GPa_of_pressure": {"r²SCAN": 1.7, "HSE06": 1.2, "PBEsol": 1.8}, "range_of_the_methods_in_decades": 1.8}}}, "agreement_of_the_methods": "Each of the defect's volumes and slopes has 3 methods. Of the 7 that aren't close to zero, they differ on the sign of 2 (the biaxial slope for the barrier on (0 0 1) and the uniaxial slope for the barrier on [1 0 0]), and their range is a median 65% of the largest size.", "series_in_r²SCAN": {"hydrostatic_pressure": {"volume_change_%": [-1.5, 0.0, 1.5], "pressure_GPa": [2.44, 0.0, -2.84], "lowest_form": {"mean_distance_from_Hf_to_its_7_nearest_O_Å": [2.136, 2.143, 2.151], "mean_distance_from_an_empty_site_of_Zr_to_its_neighbours_Å": [2.35, 2.365, 2.383]}, "saddle": {"mean_distance_from_Hf_to_its_7_nearest_O_Å": [2.132, 2.138, 2.145], "mean_distance_from_an_empty_site_of_Zr_to_its_neighbours_less_any_that_has_left_its_site_Å": [2.312, 2.326, 2.341]}, "barrier_eV": [2.76, 2.848, 2.899]}, "biaxial_strain_on_(0 0 1)": {"strain_%": [-2.0, -1.0, 0.0, 1.0, 2.0], "stress_GPa": [-7.99, -4.03, 0.0, 3.92, 7.67], "volume_change_per_unit_strain": 0.99, "lowest_form": {"mean_distance_from_Hf_to_its_7_nearest_O_Å": [2.131, 2.136, 2.143, 2.15, 2.157], "mean_distance_from_an_empty_site_of_Zr_to_its_neighbours_Å": [2.32, 2.345, 2.365, 2.384, 2.404]}, "saddle": {"mean_distance_from_Hf_to_its_7_nearest_O_Å": [2.129, 2.133, 2.138, 2.143, 2.148], "mean_distance_from_an_empty_site_of_Zr_to_its_neighbours_less_any_that_has_left_its_site_Å": [2.298, 2.312, 2.326, 2.34, 2.355]}, "barrier_eV": [2.807, 2.835, 2.848, 2.823, 2.754]}, "uniaxial_stress_along_[1 0 0]": {"strain_%": [-1.0, 0.0, 1.0], "stress_GPa": [-2.08, 0.0, 2.22], "volume_change_per_unit_strain": 0.52, "lowest_form": {"mean_distance_from_Hf_to_its_7_nearest_O_Å": [2.141, 2.143, 2.145], "mean_distance_from_an_empty_site_of_Zr_to_its_neighbours_Å": [2.363, 2.365, 2.368]}, "saddle": {"mean_distance_from_Hf_to_its_7_nearest_O_Å": [2.137, 2.138, 2.139], "mean_distance_from_an_empty_site_of_Zr_to_its_neighbours_less_any_that_has_left_its_site_Å": [2.324, 2.326, 2.329]}, "barrier_eV": [2.825, 2.848, 2.848]}}, "run_times": ["r²SCAN relaxation and search for lower states of the perfect supercell, in the DFT code (144 atoms): 147 s on 8 vCPUs (AMD EPYC).", "r²SCAN relaxation and search for lower states, in the DFT code (143 atoms): 520 s on 8 vCPUs (Intel Xeon).", "r²SCAN relaxations and searches for lower states under strain of the perfect supercell, in the DFT code, 3 runs (144 atoms): 333 to 593 s each on 8 vCPUs (AMD EPYC).", "r²SCAN relaxations and searches for lower states under strain, in the DFT code (143 atoms): 4,597 s on 8 vCPUs (Intel Xeon).", "r²SCAN saddle search and search for lower states, in the DFT code (143 atoms): 1,092 s on 8 vCPUs (Intel Xeon).", "r²SCAN saddle searches and searches for lower states under strain, in the DFT code (143 atoms): 1,563 s on 8 vCPUs (AMD EPYC).", "HSE06 relaxation and search for lower states of the perfect supercell, in the DFT code (144 atoms): 37 s on one H200.", "HSE06 relaxation and search for lower states, in the DFT code (143 atoms): 1,779 s on 16 vCPUs (Intel Xeon).", "HSE06 saddle search and search for lower states, in the DFT code (143 atoms): 1,461 s on 16 vCPUs (Intel Xeon).", "PBEsol relaxation and search for lower states of the perfect supercell, in the DFT code (144 atoms): 89 s on 8 vCPUs (AMD EPYC).", "PBEsol relaxation and search for lower states, in the DFT code (143 atoms): 382 s on 8 vCPUs (Intel Xeon).", "PBEsol saddle search and search for lower states, in the DFT code (143 atoms): 516 s on 8 vCPUs (Intel Xeon)."]}